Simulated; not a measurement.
{"formula": "CsAgB2Br8", "space_group": "P-3", "property": "electric field gradients and quadrupole couplings", "method": {"name": "r²SCAN+rVV10", "program": "dft", "known_error": "In our tests on 74 crystals, 83 quadrupole couplings of various elements lay typically 10% from the measured ones, and within 25% four times in five, though small ones can be far off."}, "notes": ["The gradients are for atoms at rest. Vzz is the tensor's principal value of largest size. A coupling is the size of eQVzz/h, for the isotope's tabulated quadrupole moment Q (Stone, IAEA, INDC(NDS)-0833, 2021). A site's number counts its element's sites in the structure's order.", "The remaining notes are on the crystal's structure and ground state.", "r²SCAN+rVV10 puts Cu's and Ag's filled d levels too high, so such a compound's gap is typically 1 to 2 eV too narrow, and can close."], "values": {"sites": {"Cs": {"Vzz_1e21_V_per_m2": 2.1, "asymmetry": 0.0, "isotope": "133Cs", "quadrupole_coupling_size_MHz": 0.174, "highest_NQR_line_MHz": 0.037}, "Ag": {"Vzz_1e21_V_per_m2": -0.72, "asymmetry": 0.0}, "B": {"Vzz_1e21_V_per_m2": -0.103, "asymmetry": 0.0, "isotope": "11B", "quadrupole_coupling_size_MHz": 0.101, "highest_NQR_line_MHz": 0.051}, "Br1": {"Vzz_1e21_V_per_m2": 48.2, "asymmetry": 0.0, "Vzz_axis": "along c (towards a neighbouring B)", "isotope": "79Br", "quadrupole_coupling_size_MHz": 360, "highest_NQR_line_MHz": 180}, "Br2": {"Vzz_1e21_V_per_m2": 46.8, "asymmetry": 0.21, "Vzz_axis": "towards a neighbouring B", "isotope": "79Br", "quadrupole_coupling_size_MHz": 349, "highest_NQR_line_MHz": 176}}}, "structure": {"cell": {"a": 6.418, "c": 9.384}, "sites": [["Cs", "1a", 0, 0, 0], ["Ag", "1b", 0, 0, 0.5], ["B", "2d", "1/3", "2/3", 0.2497], ["Br", "2d", "1/3", "2/3", 0.0348], ["Br", "6g", 0.0255, 0.375, 0.3193]], "relaxed_in": "r²SCAN+rVV10", "starting_structure": "a calculated one from the Alexandria database"}, "ground_state": {"method": "r²SCAN+rVV10", "program": "dft", "energy_above_hull_meV_per_atom": 10, "magnetic_order": "none"}, "notes_on_the_results": {"notes": ["By Löwdin's projections, Br1's p orbital along the axis of Vzz holds 1.40 electrons, and the two across it 1.87 each on average; Br2's p orbital along the axis of Vzz holds 1.42 electrons, and the two across it 1.89 each on average. These counts move charge from anions to cations, so they compare only between sites with like neighbours, and to about 0.03 electron. In our tests such counts followed large changes of a gradient, but not always those of about 10%."]}, "run_times": {"this_property": ["r²SCAN+rVV10 single point with electric field gradients (12 atoms, 150 k-points): 8 s on 16 vCPUs (Intel Xeon).", "r²SCAN+rVV10 single point (12 atoms, 150 k-points): 12 s on 16 vCPUs (Intel Xeon).", "Together these used 5.3 vCPU-minutes."]}}